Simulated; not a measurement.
{"material": "rutile TiO₂ with 2 W for Ti and 1 Ti vacancy in 8 formula units, in the lowest arrangement found, stress-free", "wanted": "its energy against competing phases", "series": ["rutile TiO₂ with n times 2 W for Ti and 1 Ti vacancy, in the lowest arrangement found, stress-free: the share changes"], "method": "Plane-wave PAW DFT in VASP 6.6.1 (a patched build, r10), at 0 K and without spin, in a neutral periodic cell, Ti₅W₂O₁₆. It has a cutoff of 600 eV, mostly the GW potentials, a correction for Pulay stress, and 16 k-points, moved a quarter of a step off Γ. The learned potential PET-MAD relaxed all 12 distinct arrangements of the added and missing atoms. It then searched for distortions from 202 shaken starts, and PBEsol relaxed its lowest minimum. The arrangements had two searches, of which the second and longer favoured symmetric ones, and replaced the first only if PBEsol put it 3 meV per formula unit lower. As the cell repeats, its added W atoms form endless sheets of sites under 4.7 Å apart. Each functional relaxed the atoms and the lattice itself, and went on downhill wherever a vibration at Γ was unstable, alone or with a strain, whose stiffness was taken from the learned potential. So only distortions with this cell's period were tried. Each other phase has its own search and relaxations, in a cell and on a k-mesh of its own. The α-PbO₂-type cell had no test of its vibrations in DFT. HSE06's energies are for the r²SCAN+rVV10 structures, as PBEsol's on a fine k-mesh plus the hybrid's change from it on a coarse one.", "definitions": "A formula unit is that of the undoped host, TiO₂, with its share of any added or missing atoms. Energies have no zero-point or thermal part, and no surfaces. A cell's framework is the bonds of the cations on Ti's sites, up to 1.3 times each one's mean length. The cell counts as its phase while it keeps most of the ideal framework's bonds, gains few others, and keeps roughly its shape, so it may be tilted, distorted, or rebuilt around a dopant. Coordinations are Hoppe's effective ones.", "known_errors": ["Against measurements, where the first method is judged by marks that were set beforehand.", "The enthalpy from undoped rutile to anatase, brookite and α-PbO₂-type TiO₂, in r²SCAN+rVV10, PBEsol, the LDA and HSE06: 3 changes are off by 169%, 287%, 240% and 305% of their mean size (mark 50%); the sign is right in 0, 0, 0 and 0 of 3 (mark 100%). That misses.", "Every method here puts undoped anatase, brookite and α-PbO₂-type TiO₂ below rutile, though all three are measured to lie above it.", "In four cases, finer k-meshes moved these energies by up to 1.5 meV per formula unit (6% of that difference), and HSE06's by up to 4 meV (1% of that one).", "A doped cell is one arrangement, and not an average over them. So the arrangement, and the cell's shape, can decide the sign of a change, and of a trend with the share.", "The learned potential slightly favours polar forms. Of the first 135 cells that were searched again from another seed, two ended lower, by 1 and 4 meV per formula unit. "], "the anatase phase's energy over the rutile one's, in meV per formula unit": {"r²SCAN+rVV10": 49.6, "PBEsol": 4.1, "LDA": 33.8, "HSE06": -20.8, "methods_agree_on_the_sign": "no"}, "the α-PbO₂-type phase's energy over the rutile one's, in meV per formula unit": {"r²SCAN+rVV10": 31.2, "PBEsol": 32.9, "LDA": 28.9, "HSE06": 45.8, "methods_agree_on_the_sign": "yes"}, "changes": {"from": "rutile TiO₂, stress-free", "the anatase phase's energy over the rutile one's, in meV per formula unit": {"r²SCAN+rVV10": 53.9, "PBEsol": 66.9, "LDA": 68.4, "HSE06": 70.5, "methods_agree_on_the_sign": "yes"}, "the α-PbO₂-type phase's energy over the rutile one's, in meV per formula unit": {"r²SCAN+rVV10": 57.8, "PBEsol": 55.3, "LDA": 57.4, "HSE06": 52.0, "methods_agree_on_the_sign": "yes"}}, "each_phase_in_r²SCAN+rVV10": {"rutile": {"space_group": "C2/m", "a_b_c_A": [4.634, 4.634, 2.952], "volume_per_formula_unit_A3": 31.7, "mean_bond_A_and_coordination": {"Ti": [1.938, 5.5], "W": [1.883, 5.2]}, "framework's_bonds": {"ideal": 42, "lost": 0, "new": 0}, "largest_shift_from_an_ideal_site_A": 0.2, "HSE06_gap_eV": 3.44}, "anatase": {"space_group": "P2", "a_b_c_A": [3.822, 3.822, 9.328], "volume_per_formula_unit_A3": 34.05, "mean_bond_A_and_coordination": {"W": [1.877, 5.2], "Ti": [1.936, 5.6]}, "framework's_bonds": {"ideal": 42, "lost": 0, "new": 0}, "largest_shift_from_an_ideal_site_A": 0.33, "HSE06_gap_eV": 3.23}, "α-PbO₂-type": {"space_group": "P1", "a_b_c_A": [4.565, 5.602, 4.917], "volume_per_formula_unit_A3": 31.42, "mean_bond_A_and_coordination": {"W": [1.876, 5.2], "Ti": [1.931, 5.2]}, "framework's_bonds": {"ideal": 42, "lost": 0, "new": 0}, "largest_shift_from_an_ideal_site_A": 0.22, "HSE06_gap_eV": 4.11}}, "run_times": ["a search with the learned potential PET-MAD, 3 runs (23 atoms): 53 to 98 s each on 16 vCPUs (AMD EPYC, Intel Xeon).", "a search with the learned potential PET-MAD, 3 runs (23 atoms): 102 to 194 s each on 32 vCPUs (AMD EPYC, Intel Xeon).", "PBEsol relaxation in VASP, 11 runs (23 atoms): 98 to 806 s each on 16 vCPUs (AMD EPYC).", "PBEsol forces on displaced atoms in VASP, 7 runs (23 atoms): 645 to 1,730 s each on 16 vCPUs (AMD EPYC, Intel Xeon).", "r²SCAN+rVV10 relaxation in VASP, 3 runs (23 atoms): 444 to 1,263 s each on 16 vCPUs (AMD EPYC, Intel Xeon).", "PBEsol permittivity and Born charges by perturbation theory in VASP, 3 runs (23 atoms): 546 to 1,642 s each on 16 vCPUs (AMD EPYC).", "r²SCAN+rVV10 forces on displaced atoms in VASP, 9 runs (23 atoms): 465 to 2,758 s each on 16 vCPUs (AMD EPYC, Intel Xeon).", "r²SCAN+rVV10 relaxation under constant forces in VASP, 2 runs (23 atoms): 1,037 to 1,268 s each on 16 vCPUs (AMD EPYC).", "r²SCAN+rVV10 levels on a fine mesh in VASP (23 atoms): 516 s on 16 vCPUs (AMD EPYC).", "PBEsol relaxation under constant forces in VASP (23 atoms): 417 s on 16 vCPUs (AMD EPYC).", "PBEsol levels on a fine mesh in VASP, 4 runs (23 atoms): 316 to 941 s each on 16 vCPUs (AMD EPYC).", "LDA relaxation in VASP, 3 runs (23 atoms): 143 to 542 s each on 16 vCPUs (AMD EPYC).", "LDA forces on displaced atoms in VASP, 5 runs (23 atoms): 171 to 712 s each on 16 vCPUs (AMD EPYC, Intel Xeon).", "LDA permittivity and Born charges by perturbation theory in VASP (23 atoms): 1,011 s on 16 vCPUs (AMD EPYC).", "LDA relaxation under constant forces in VASP (23 atoms): 320 s on 16 vCPUs (Intel Xeon).", "LDA levels on a fine mesh in VASP (23 atoms): 321 s on 16 vCPUs (AMD EPYC).", "HSE06 single point in VASP, 3 runs (23 atoms): 704 to 1,098 s each on 32 vCPUs (AMD EPYC, Intel Xeon).", "dielectric-dependent hybrid single point in VASP (23 atoms): 666 s on 32 vCPUs (AMD EPYC)."]}